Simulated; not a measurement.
{"formula": "Cu2HgGeTe2Se2", "space_group": "Fmm2", "property": "relaxed structure and formation energy", "method": {"name": "r²SCAN+rVV10", "program": "our DFT code", "known_error": "On compounds with a large volume per atom in our tests, it missed measured formation enthalpies by 0.06 eV per atom and volumes by 1.7% on average. Its competing phases and elements may have used one too. Put on one zero, their energies agreed within 0.13 meV per atom in nine of ten, but about one magnetic run in fifty ended in another state."}, "notes": ["A learned potential took the relaxation's first steps, and DFT finished it. No distortion of lower symmetry was looked for, except any that an order of spins or orbitals brings, so the crystal may be unstable against one.", "The values with spin–orbit coupling rest on a further run, with no atom moved. All the others leave it out.", "The hull is built from a list of measured and predicted phases of these elements, in the same method. Most of those were relaxed by a learned potential and then loosely by DFT, which in a few left the potential's cell as it was.", "In our tests the cohesive energies of 22 transition metals missed by 0.4 eV per atom on average, and a compound carries its elements' errors in proportion.", "The states at the Fermi level are averaged over about 0.1 eV.", "Our list of phases has no other structure of this formula, so none was compared.", "r²SCAN+rVV10 puts Cu's and Ag's filled d levels too high, so such a compound's gap is typically 0.6 to 1.1 eV too narrow, and can close."], "values": {"formation_energy_eV_per_atom": -0.187, "energy_above_hull_meV_per_atom": 29, "cohesive_energy_eV_per_atom": 3.12, "band_gap_eV": 0.0, "states_at_fermi_level_per_eV_per_atom": 0.03, "unenhanced_sommerfeld_coefficient_mJ_per_K2_per_mol_of_atoms": 0.08, "density_g_per_cm3": 6.62, "volume_Å3_per_atom": 25.49, "magnetic_order": "none", "formation_energy_with_spin_orbit_eV_per_atom": -0.188, "band_gap_with_spin_orbit_eV": 0.0, "states_at_fermi_level_with_spin_orbit_per_eV_per_atom": 0.02, "dimensions_of_bonding": 3, "is_polar": true, "nearest_neighbours_Å": {"Cu–Se": 2.42, "Ge–Se": 2.43, "Cu–Te": 2.54, "Hg–Se": 2.74}, "neighbours": {"Cu": "2 Se at 2.42 Å and 2 Te at 2.54 Å [CuSe₂Te₂ tetrahedron, angles 105 to 123°]", "Hg": "2 Se at 2.74 Å and 2 Te at 2.78 Å [HgSe₂Te₂ tetrahedron]", "Ge": "2 Se at 2.43 Å and 2 Te at 2.60 Å [GeSe₂Te₂ tetrahedron, angles 100 to 113°]", "Te": "2 Cu at 2.54 Å, 1 Ge at 2.60 Å and 1 Hg at 2.78 Å", "Se": "2 Cu at 2.42 Å, 1 Ge at 2.43 Å and 1 Hg at 2.74 Å"}, "shortest_distances_of_other_pairs_Å": {"Cu–Ge": 3.97}, "lowest_mixture_of_other_formulas": [{"formula": "Cu5Ge2Se7", "space_group": "C2", "share_of_atoms": 0.5, "formation_energy_eV_per_atom": -0.299, "structure_is_by_analogy": true}, {"formula": "HgTe", "space_group": "F-43m", "share_of_atoms": 0.25, "formation_energy_eV_per_atom": -0.161, "structure_is_from": "the Materials Project"}, {"formula": "Cu3GeTe4", "space_group": "I-42m", "share_of_atoms": 0.191, "formation_energy_eV_per_atom": -0.117, "structure_is_by_analogy": true}, {"formula": "GeTe", "space_group": "R-3m", "share_of_atoms": 0.059, "formation_energy_eV_per_atom": -0.069, "structure_is_from": "Alexandria"}], "energy_above_that_mixture_meV_per_atom": 29}, "structure": {"cell": {"a": 8.471, "b": 8.433, "c": 11.419}, "sites": [["Cu", "8b", 0.25, 0.25, 0], ["Hg", "4a", 0, 0, 0.233], ["Ge", "4a", 0, 0, 0.7293], ["Te", "8d", 0.2344, 0, 0.8764], ["Se", "8c", 0, 0.2294, 0.6009]], "relaxed_in": "r²SCAN+rVV10", "before_relaxation": {"source": "a calculated one from the Open Quantum Materials Database", "space_group": "Fmm2", "cell": {"a": 8.587, "b": 8.613, "c": 11.623}, "sites": [["Cu", "8b", 0.25, 0.25, 0], ["Hg", "4a", 0, 0, 0.2367], ["Ge", "4a", 0, 0, 0.7308], ["Te", "8d", 0.2333, 0, 0.8798], ["Se", "8c", 0, 0.2304, 0.6032]]}}, "repeats": [{"of": "relaxation and ground state", "report": ["VASP relaxed Cu₂HgGeTe₂Se₂ again in r²SCAN+rVV10, from our DFT code's structure but with its own starting spins, with VASP's own PAW files and energies of the elements. Our DFT code's values are in brackets.", "It has space group Fmm2, with a = 8.478 Å (8.471 Å), b = 8.430 Å (8.433 Å), c = 11.426 Å (11.419 Å), and no atom shifted by more than 0.002 Å within the cell.", "Formation energy: −0.188 eV per atom (−0.187).", "Volume: 25.52 Å³ per atom (25.49).", "Gap: 0.00 eV (0.00)."], "run_times": {"this_calculation": ["The learned potential PET-OMat, finite-difference Hessian to precondition DFT's relaxation (8 atoms): 9 s on 4 vCPUs (Intel Xeon)."]}}], "notes_on_the_results": {"notes": ["The formation energy is relative to fcc Cu, solid Hg, diamond Ge, trigonal Te and trigonal Se.", "No lower state came from starting with parallel spins.", "It has no gap, as the valence and conduction bands overlap, by at least 0.28 eV.", "With spin–orbit coupling it has no gap, as the valence and conduction bands overlap by at least 0.32 eV. Without it there is none, as they overlap by at least 0.28 eV. The two overlaps come from different k-points, so a change in them needn't all be the coupling's."]}, "run_times": {"relaxation_and_ground_state": ["The learned potential PET-MAD, first guess at the structure, which DFT may not use (8 atoms): 18 s on 4 vCPUs (AMD EPYC).", "Our DFT code, r²SCAN+rVV10 single point, 5 runs (8 atoms): from 16 s (144 k-points, light settings) to 40 s (432 k-points) on 4 vCPUs (AMD EPYC), summing to 2.3 min.", "Our DFT code, r²SCAN+rVV10 relaxation (8 atoms, 6×6×6 k-mesh, 6 steps): 19 s on 16 vCPUs (AMD EPYC).", "Our DFT code, r²SCAN+rVV10 single point with band energies, 2 runs (8 atoms, 245 k-points): 17 s (bands at 183 k-points) and 45 s (bands at 602 k-points) on 16 vCPUs (AMD EPYC).", "Our DFT code, r²SCAN+rVV10 single point with band energies (8 atoms, 245 k-points, bands at 11 k-points): 24 s on 4 vCPUs (AMD EPYC).", "Our DFT code, r²SCAN+rVV10 single point with density of states (8 atoms, 5×5×5 k-mesh, 10×10×10 k-mesh for the density of states): 36 s on 16 vCPUs (AMD EPYC).", "Our DFT code, r²SCAN+rVV10+SOC single point with density of states (8 atoms, 5×5×5 k-mesh, 10×10×10 k-mesh for the density of states): 1.7 min on 16 vCPUs (AMD EPYC).", "Our DFT code, r²SCAN+rVV10+SOC single point with band energies (8 atoms, 5×5×5 k-mesh, bands at 10 k-points): 18 s on 16 vCPUs (AMD EPYC).", "Together these used 76 vCPU-minutes."]}}